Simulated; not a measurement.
{"formula": "ZnFe2O4", "space_group": "Fd-3m", "property": "the optical frequencies, with the atoms that move in each", "method": {"name": "lattice dynamics at Γ, starting from the crystal as relaxed in PBE0", "program": "our DFT code", "run_in": "PBE0", "as_run": ["Our DFT code calculated the vibrations at Γ by perturbation theory in PBE0, for the relaxed crystal, in its magnetic order. The force constants come from a coarser k-mesh than usual, on which soft polar vibrations come out too soft."], "in_general": "The harmonic frequencies at the zone centre of the primitive cell are calculated in the ground state's own method and magnetic order, for a metal or an insulator. They leave out the longitudinal shift, anharmonicity and the rest of the zone, so they can't show that a crystal is stable. Against 15 or more crystals' measurements, r²SCAN's and HSE06's highest frequency was typically 2 or 3% off, more if soft. Our DFT code gives the force constants, or VASP the forces on displaced atoms, from which our own scripts take them. The scripts impose the crystal's symmetry and the acoustic sum rule, and find the modes."}, "notes": ["Our DFT code calculated the vibrations at Γ by perturbation theory in PBE0, for the relaxed crystal, in its magnetic order. The force constants come from a coarser k-mesh than usual, on which soft polar vibrations come out too soft."], "structure": {"origin_choice": 2, "cell": {"a": 8.442}, "sites": [["Zn", "8a", 0.125, 0.125, 0.125], ["Fe", "16d", 0.5, 0.5, 0.5], ["O", "32e", 0.2604, 0.2604, 0.2604]], "relaxed_in": "PBE0", "starting_structure": "a measured one from the Crystallography Open Database"}, "values": {"lowest_optical_vibration_at_Γ_in_cm⁻¹": 125, "highest_vibration_at_Γ_without_the_longitudinal_shift_in_cm⁻¹": 681}, "notes_on_the_results": {"notes": ["Optical vibrations at Γ in cm⁻¹, each with the element that has the largest share of its kinetic energy: 125 (×3, 93% Fe), 171 (×3, 54% Zn), 179 (×3, 95% Zn), 213 (×2, 100% Fe), 303 (×3, 48% O), 330 (×3, 100% O), 354 (×2, 100% O), 360 (×3, 58% Fe), 364 (×3, 93% O), 431 (97% Fe), 456 (×3, 95% O), 490 (×2, 100% O), 528 (×3, 84% O), 588 (×3, 99% O), 649 (97% O), 681 (100% O). In a polar crystal these are the transverse frequencies.", "Each element's frequency in cm⁻¹, if one of its atoms moved in every primitive cell, all in step, with the other atoms held, as a root mean square over sites and directions: Zn 200, Fe 267 and O 453. The root mean square of all the frequencies at Γ, with the three acoustic ones as zero, is 378 cm⁻¹."]}, "run_times": {"this_calculation": ["Our DFT code, PBE0 DFPT Γ-point phonons with their ground state (14 atoms, 3×3×3 k-mesh, spin-polarised): 3.4 min on 16 vCPUs (Intel Xeon)."]}}